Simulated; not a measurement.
{"material": "amorphous Be₀.₅Hf₀.₅O₀.₉₁N₀.₃₉ on GaN", "family": "amorphous insulators on GaN and silicon carbide", "design": {"channel": "GaN", "host": "Be", "guest": "Hf", "share": 0.5, "nitrogen": 0.3}, "what": "one periodic stack of amorphous Be₀.₅Hf₀.₅O₀.₉₁N₀.₃₉ and GaN(0001), with two interfaces", "formula": "Be28Ga120Hf28H18N144O57", "method": "Quenched from the melt with the learned potential PET-MAD, and partly relaxed in r²SCAN with the channel's inner planes held. The barriers use this stack's line-up, HSE06 edges for the channel, and dielectric-dependent PBE0 edges for the vibrating glass. The channel is two mirrored halves, whose backs are capped with hydrogen and face each other across a gap.", "check_against_measurements": {"summary": "Barriers for holes were compared with 18 photoemission values from three groups, mostly of simple oxides on GaN. A change of insulator within one group's values was 0.63 eV off, against 1.03 eV for predicting no change, but among the metal oxides alone it was hardly better than predicting no change. Barriers for electrons failed the same check (1.6 eV off, no better than no change), and oxynitrides, the interface's own dipole and the other properties are unchecked.", "properties": {"barrier for holes": {"bar": "missed, with an error in a change of 0.63 eV, where 0.5 was allowed and predicting no change gives 1.03", "least_change_taken_as_resolved": "0.65 eV"}}, "failed": {"barrier for electrons": "an error in a change of 1.63 eV, against a bar of 0.50 and 1.60 for predicting no change"}}, "known_limit": "Against 12 measured cases on GaN and SiC, ten of this method's conduction edges were within about 0.8 eV, as often high as low. MgO's was about 3 eV too low, and that of an oxide of Al and Ti 1.5 eV too high. So a change in the barrier for electrons between insulators was no better than predicting none.", "caveats": ["By our own rule, a cell is partly crystallised if its cations' strongest Bragg peak is over half a perfect crystal's. Glassy ones have 0.15 to 0.4 of it, and some lie between.", "The hybrid's gaps of these glasses can miss those of real films by about 2 eV either way. Silica's is 9.9 eV against a measured 8.9 (Afanas'ev and Stesmans, 2000), and MgO's barriers on GaN are 2.3 eV for holes and 0.1 for electrons, against a measured 1.2 and 2.8 (Supardan and colleagues, 2019)."], "against_photoemission": "This very pair wasn't compared. In the check's HfO₂ on GaN, the barrier for holes is 0.31 eV above the median of 2 series of measurements (whose values span 1.3 eV). Nitrogen moves the valence edge, and this design may miss by another amount.", "quench_ps": 13.8, "partly_crystallised": false, "strongest_bragg_peak_of_the_cations": 0.139, "barriers_ev": {"electrons": 2.153, "holes": -0.523}, "r2scan_gap_at_one_k_point_ev": 1.03, "largest_force_left_ev_angstrom": 0.122, "structure_from_learned_potential": {"lattice_angstrom": [[9.567, 5.524, 0.0], [-9.567, 5.524, 0.0], [0.0, 0.0, 46.492]], "sites_fractional": [["Ga", 0.9986, 0.5038, 0.5987], ["Ga", 0.1705, 0.8359, 0.6059], ["Ga", 0.0039, 0.0094, 0.6032], ["Ga", 0.1685, 0.3361, 0.597], ["Ga", 0.3308, 0.6641, 0.6069], ["Ga", 0.3356, 0.1675, 0.603], ["Ga", 0.5027, 0.5054, 0.6027], ["Ga", 0.6685, 0.839, 0.6078], ["Ga", 0.5013, 0.9988, 0.6053], ["Ga", 0.6606, 0.3327, 0.601], ["Ga", 0.8411, 0.6808, 0.6021], ["Ga", 0.8339, 0.1773, 0.6045], ["N", 0.1698, 0.6706, 0.5897], ["N", 0.3354, 0.9996, 0.5901], ["N", 0.1711, 0.169, 0.5886], ["N", 0.3372, 0.5062, 0.5889], ["N", 0.4984, 0.8294, 0.5921], ["N", 0.4981, 0.3368, 0.5887], ["N", 0.6701, 0.6758, 0.5906], ["N", 0.8339, 0.0064, 0.5919], ["N", 0.6661, 0.1691, 0.589], ["N", 0.8297, 0.5048, 0.5901], ["N", 0.0093, 0.8448, 0.5892], ["N", 0.9977, 0.3349, 0.5873], ["Ga", 0.1692, 0.669, 0.5477], ["Ga", 0.3337, 0.9993, 0.5483], ["Ga", 0.1674, 0.1654, 0.5467], ["Ga", 0.3352, 0.5028, 0.5471], ["Ga", 0.4998, 0.8325, 0.5491], ["Ga", 0.499, 0.3336, 0.5471], ["Ga", 0.6671, 0.6689, 0.5482], ["Ga", 0.8327, 0.0003, 0.5487], ["Ga", 0.6662, 0.166, 0.5475], ["Ga", 0.8321, 0.5007, 0.5471], ["Ga", 0.0027, 0.8354, 0.5476], ["Ga", 0.9981, 0.3323, 0.5461], ["N", 0.0, 0.5, 0.5339], ["N", 0.1667, 0.8333, 0.5339], ["N", 0.0, 0.0, 0.5339], ["N", 0.1667, 0.3333, 0.5339], ["N", 0.3333, 0.6667, 0.5339], ["N", 0.3333, 0.1667, 0.5339], ["N", 0.5, 0.5, 0.5339], ["N", 0.6667, 0.8333, 0.5339], ["N", 0.5, 0.0, 0.5339], ["N", 0.6667, 0.3333, 0.5339], ["N", 0.8333, 0.6667, 0.5339], ["N", 0.8333, 0.1667, 0.5339], ["Ga", 0.0, 0.5, 0.4918], ["Ga", 0.1667, 0.8333, 0.4918], ["Ga", 0.0, 0.0, 0.4918], ["Ga", 0.1667, 0.3333, 0.4918], ["Ga", 0.3333, 0.6667, 0.4918], ["Ga", 0.3333, 0.1667, 0.4918], ["Ga", 0.5, 0.5, 0.4918], ["Ga", 0.6667, 0.8333, 0.4918], ["Ga", 0.5, 0.0, 0.4918], ["Ga", 0.6667, 0.3333, 0.4918], ["Ga", 0.8333, 0.6667, 0.4918], ["Ga", 0.8333, 0.1667, 0.4918], ["N", 0.1667, 0.6667, 0.478], ["N", 0.3333, 1.0, 0.478], ["N", 0.1667, 0.1667, 0.478], ["N", 0.3333, 0.5, 0.478], ["N", 0.5, 0.8333, 0.478], ["N", 0.5, 0.3333, 0.478], ["N", 0.6667, 0.6667, 0.478], ["N", 0.8333, 1.0, 0.478], ["N", 0.6667, 0.1667, 0.478], ["N", 0.8333, 0.5, 0.478], ["N", 0.0, 0.8333, 0.478], ["N", 1.0, 0.3333, 0.478], ["Ga", 0.1667, 0.6667, 0.4359], ["Ga", 0.3333, 1.0, 0.4359], ["Ga", 0.1667, 0.1667, 0.4359], ["Ga", 0.3333, 0.5, 0.4359], ["Ga", 0.5, 0.8333, 0.4359], ["Ga", 0.5, 0.3333, 0.4359], ["Ga", 0.6667, 0.6667, 0.4359], ["Ga", 0.8333, 1.0, 0.4359], ["Ga", 0.6667, 0.1667, 0.4359], ["Ga", 0.8333, 0.5, 0.4359], ["Ga", 0.0, 0.8333, 0.4359], ["Ga", 1.0, 0.3333, 0.4359], ["N", 0.0, 0.5, 0.4221], ["N", 0.1667, 0.8333, 0.4221], ["N", 0.0, 0.0, 0.4221], ["N", 0.1667, 0.3333, 0.4221], ["N", 0.3333, 0.6667, 0.4221], ["N", 0.3333, 0.1667, 0.4221], ["N", 0.5, 0.5, 0.4221], ["N", 0.6667, 0.8333, 0.4221], ["N", 0.5, 0.0, 0.4221], ["N", 0.6667, 0.3333, 0.4221], ["N", 0.8333, 0.6667, 0.4221], ["N", 0.8333, 0.1667, 0.4221], ["Ga", 0.0, 0.5, 0.38], ["Ga", 0.1667, 0.8333, 0.38], ["Ga", 0.0, 0.0, 0.38], ["Ga", 0.1667, 0.3333, 0.38], ["Ga", 0.3333, 0.6667, 0.38], ["Ga", 0.3333, 0.1667, 0.38], ["Ga", 0.5, 0.5, 0.38], ["Ga", 0.6667, 0.8333, 0.38], ["Ga", 0.5, 0.0, 0.38], ["Ga", 0.6667, 0.3333, 0.38], ["Ga", 0.8333, 0.6667, 0.38], ["Ga", 0.8333, 0.1667, 0.38], ["N", 0.1667, 0.6667, 0.3663], ["N", 0.3333, 1.0, 0.3663], ["N", 0.1667, 0.1667, 0.3663], ["N", 0.3333, 0.5, 0.3663], ["N", 0.5, 0.8333, 0.3663], ["N", 0.5, 0.3333, 0.3663], ["N", 0.6667, 0.6667, 0.3663], ["N", 0.8333, 1.0, 0.3663], ["N", 0.6667, 0.1667, 0.3663], ["N", 0.8333, 0.5, 0.3663], ["N", 0.0, 0.8333, 0.3663], ["N", 1.0, 0.3333, 0.3663], ["H", 0.3333, 1.0, 0.3443], ["H", 0.1667, 0.1667, 0.3443], ["H", 0.3333, 0.5, 0.3443], ["H", 0.5, 0.8333, 0.3443], ["H", 0.6667, 0.6667, 0.3443], ["H", 0.6667, 0.1667, 0.3443], ["H", 0.8333, 0.5, 0.3443], ["H", 0.0, 0.8333, 0.3443], ["H", 1.0, 0.3333, 0.3443], ["Ga", 0.0001, 0.5055, 0.0001], ["Ga", 0.1646, 0.8309, 0.001], ["Ga", 0.9986, 0.9955, 0.9969], ["Ga", 0.1725, 0.3337, 0.0], ["Ga", 0.3272, 0.6642, 0.9988], ["Ga", 0.3287, 0.1632, 0.999], ["Ga", 0.501, 0.5002, 0.0078], ["Ga", 0.6613, 0.8274, 0.9983], ["Ga", 0.4991, 0.9968, 0.9999], ["Ga", 0.6654, 0.3314, 0.9995], ["Ga", 0.8354, 0.669, 0.0037], ["Ga", 0.8336, 0.1646, 0.0073], ["N", 0.1657, 0.6662, 0.015], ["N", 0.334, 0.0008, 0.0131], ["N", 0.1635, 0.1639, 0.013], ["N", 0.3339, 0.5022, 0.0144], ["N", 0.4949, 0.829, 0.0131], ["N", 0.4961, 0.3292, 0.0135], ["N", 0.6661, 0.6668, 0.0156], ["N", 0.8321, 0.9961, 0.0133], ["N", 0.6657, 0.1651, 0.0143], ["N", 0.8304, 0.4965, 0.0147], ["N", 0.0021, 0.8357, 0.015], ["N", 0.0032, 0.3356, 0.0119], ["Ga", 0.1671, 0.6672, 0.0563], ["Ga", 0.3333, 1.0, 0.0556], ["Ga", 0.1658, 0.1653, 0.0553], ["Ga", 0.3322, 0.5011, 0.0568], ["Ga", 0.4992, 0.8324, 0.0553], ["Ga", 0.4992, 0.3309, 0.0565], ["Ga", 0.6679, 0.6684, 0.0574], ["Ga", 0.8337, 0.9973, 0.056], ["Ga", 0.6649, 0.1662, 0.0568], ["Ga", 0.8332, 0.4994, 0.0562], ["Ga", 0.0014, 0.8347, 0.0564], ["Ga", 0.0021, 0.3356, 0.0563], ["N", 0.0, 0.5, 0.0696], ["N", 0.1667, 0.8333, 0.0696], ["N", 0.0, 0.0, 0.0696], ["N", 0.1667, 0.3333, 0.0696], ["N", 0.3333, 0.6667, 0.0696], ["N", 0.3333, 0.1667, 0.0696], ["N", 0.5, 0.5, 0.0696], ["N", 0.6667, 0.8333, 0.0696], ["N", 0.5, 0.0, 0.0696], ["N", 0.6667, 0.3333, 0.0696], ["N", 0.8333, 0.6667, 0.0696], ["N", 0.8333, 0.1667, 0.0696], ["Ga", 0.0, 0.5, 0.1117], ["Ga", 0.1667, 0.8333, 0.1117], ["Ga", 0.0, 0.0, 0.1117], ["Ga", 0.1667, 0.3333, 0.1117], ["Ga", 0.3333, 0.6667, 0.1117], ["Ga", 0.3333, 0.1667, 0.1117], ["Ga", 0.5, 0.5, 0.1117], ["Ga", 0.6667, 0.8333, 0.1117], ["Ga", 0.5, 0.0, 0.1117], ["Ga", 0.6667, 0.3333, 0.1117], ["Ga", 0.8333, 0.6667, 0.1117], ["Ga", 0.8333, 0.1667, 0.1117], ["N", 0.1667, 0.6667, 0.1255], ["N", 0.3333, 1.0, 0.1255], ["N", 0.1667, 0.1667, 0.1255], ["N", 0.3333, 0.5, 0.1255], ["N", 0.5, 0.8333, 0.1255], ["N", 0.5, 0.3333, 0.1255], ["N", 0.6667, 0.6667, 0.1255], ["N", 0.8333, 1.0, 0.1255], ["N", 0.6667, 0.1667, 0.1255], ["N", 0.8333, 0.5, 0.1255], ["N", 0.0, 0.8333, 0.1255], ["N", 1.0, 0.3333, 0.1255], ["Ga", 0.1667, 0.6667, 0.1676], ["Ga", 0.3333, 1.0, 0.1676], ["Ga", 0.1667, 0.1667, 0.1676], ["Ga", 0.3333, 0.5, 0.1676], ["Ga", 0.5, 0.8333, 0.1676], ["Ga", 0.5, 0.3333, 0.1676], ["Ga", 0.6667, 0.6667, 0.1676], ["Ga", 0.8333, 1.0, 0.1676], ["Ga", 0.6667, 0.1667, 0.1676], ["Ga", 0.8333, 0.5, 0.1676], ["Ga", 0.0, 0.8333, 0.1676], ["Ga", 1.0, 0.3333, 0.1676], ["N", 0.0, 0.5, 0.1814], ["N", 0.1667, 0.8333, 0.1814], ["N", 0.0, 0.0, 0.1814], ["N", 0.1667, 0.3333, 0.1814], ["N", 0.3333, 0.6667, 0.1814], ["N", 0.3333, 0.1667, 0.1814], ["N", 0.5, 0.5, 0.1814], ["N", 0.6667, 0.8333, 0.1814], ["N", 0.5, 0.0, 0.1814], ["N", 0.6667, 0.3333, 0.1814], ["N", 0.8333, 0.6667, 0.1814], ["N", 0.8333, 0.1667, 0.1814], ["Ga", 0.0, 0.5, 0.2234], ["Ga", 0.1667, 0.8333, 0.2234], ["Ga", 0.0, 0.0, 0.2234], ["Ga", 0.1667, 0.3333, 0.2234], ["Ga", 0.3333, 0.6667, 0.2234], ["Ga", 0.3333, 0.1667, 0.2234], ["Ga", 0.5, 0.5, 0.2234], ["Ga", 0.6667, 0.8333, 0.2234], ["Ga", 0.5, 0.0, 0.2234], ["Ga", 0.6667, 0.3333, 0.2234], ["Ga", 0.8333, 0.6667, 0.2234], ["Ga", 0.8333, 0.1667, 0.2234], ["N", 0.1667, 0.6667, 0.2372], ["N", 0.3333, 1.0, 0.2372], ["N", 0.1667, 0.1667, 0.2372], ["N", 0.3333, 0.5, 0.2372], ["N", 0.5, 0.8333, 0.2372], ["N", 0.5, 0.3333, 0.2372], ["N", 0.6667, 0.6667, 0.2372], ["N", 0.8333, 1.0, 0.2372], ["N", 0.6667, 0.1667, 0.2372], ["N", 0.8333, 0.5, 0.2372], ["N", 0.0, 0.8333, 0.2372], ["N", 1.0, 0.3333, 0.2372], ["H", 0.3333, 1.0, 0.2592], ["H", 0.1667, 0.1667, 0.2592], ["H", 0.3333, 0.5, 0.2592], ["H", 0.5, 0.8333, 0.2592], ["H", 0.6667, 0.6667, 0.2592], ["H", 0.6667, 0.1667, 0.2592], ["H", 0.8333, 0.5, 0.2592], ["H", 0.0, 0.8333, 0.2592], ["H", 1.0, 0.3333, 0.2592], ["O", 0.3736, 0.8598, 0.6955], ["Hf", 0.1413, 0.9411, 0.9338], ["O", 0.7035, 0.0266, 0.6903], ["Be", 0.7568, 0.9237, 0.8738], ["Be", 0.4835, 0.6413, 0.7249], ["O", 0.2237, 0.3541, 0.9612], ["O", 0.8844, 0.4617, 0.9069], ["O", 0.177, 0.6809, 0.8585], ["N", 0.3155, 0.0172, 0.906], ["N", 0.8968, 0.682, 0.8531], ["Hf", 0.5988, 0.9155, 0.9312], ["Be", 0.357, 0.1845, 0.6756], ["O", 0.8721, 0.7406, 0.6398], ["O", 0.6334, 0.3223, 0.6429], ["Hf", 0.3465, 0.3307, 0.7662], ["Be", 0.5748, 0.4242, 0.6584], ["Hf", 0.6941, 0.4783, 0.7805], ["N", 0.4611, 0.9849, 0.8018], ["Hf", 0.0078, 0.2309, 0.7618], ["N", 0.7788, 0.9524, 0.91], ["O", 0.8315, 0.6742, 0.9646], ["O", 0.0006, 0.4816, 0.6389], ["O", 0.1936, 0.4587, 0.9126], ["Hf", 0.313, 0.8413, 0.8863], ["Hf", 0.0665, 0.9766, 0.7876], ["Hf", 0.0175, 0.6286, 0.8263], ["Be", 0.795, 0.7291, 0.8343], ["N", 0.0166, 0.3985, 0.7434], ["O", 0.0557, 0.0412, 0.8263], ["O", 0.5112, 0.5066, 0.6422], ["Hf", 0.1932, 0.7007, 0.6751], ["Hf", 0.2512, 0.5231, 0.8164], ["Hf", 0.9042, 0.6471, 0.7094], ["O", 0.8023, 0.2867, 0.703], ["Hf", 0.0496, 0.9022, 0.6666], ["Be", 0.7839, 0.67, 0.6656], ["O", 0.2111, 0.954, 0.7576], ["Hf", 0.5231, 0.1696, 0.9337], ["O", 0.2431, 0.1605, 0.7919], ["O", 0.167, 0.282, 0.6844], ["O", 0.6779, 0.8758, 0.6479], ["Be", 0.8475, 0.1102, 0.895], ["Hf", 0.0664, 0.4993, 0.8858], ["O", 0.4504, 0.1152, 0.6863], ["Hf", 0.6901, 0.836, 0.6914], ["O", 0.1247, 0.4122, 0.849], ["O", 0.8437, 0.489, 0.8042], ["Hf", 0.345, 0.4835, 0.6751], ["N", 0.1585, 0.8206, 0.6469], ["O", 0.2687, 0.6229, 0.9607], ["O", 0.171, 0.8172, 0.9612], ["O", 0.9269, 0.9938, 0.7628], ["O", 0.9795, 0.2566, 0.8929], ["O", 0.6364, 0.4045, 0.8444], ["O", 0.9097, 0.2089, 0.7994], ["Be", 0.4858, 0.339, 0.8305], ["O", 0.7887, 0.8222, 0.8588], ["Hf", 0.3472, 0.2022, 0.8868], ["N", 0.2832, 0.6084, 0.6489], ["Be", 0.6879, 0.0434, 0.6554], ["Be", 0.211, 0.1587, 0.8257], ["O", 0.5358, 0.3091, 0.9028], ["Hf", 0.8221, 0.8218, 0.9351], ["N", 0.7627, 0.0656, 0.8643], ["Be", 0.7671, 0.9631, 0.7557], ["O", 0.0931, 0.8201, 0.8054], ["O", 0.8179, 0.1978, 0.6445], ["N", 0.595, 0.8172, 0.7341], ["Be", 0.133, 0.469, 0.642], ["O", 0.9908, 0.8618, 0.9037], ["Be", 0.2375, 0.4881, 0.9442], ["N", 0.6556, 0.8109, 0.9591], ["O", 0.0412, 0.0569, 0.6442], ["N", 0.6606, 0.3301, 0.9594], ["O", 0.9999, 0.5402, 0.9611], ["O", 0.4978, 0.3805, 0.798], ["Hf", 0.2086, 0.5504, 0.7506], ["O", 0.1144, 0.8165, 0.7039], ["Be", 0.6249, 0.0661, 0.8762], ["O", 0.2083, 0.0792, 0.6943], ["O", 0.4427, 0.3504, 0.6836], ["Hf", 0.8173, 0.5105, 0.9426], ["Be", 0.5033, 0.1582, 0.6499], ["Hf", 0.8899, 0.239, 0.8415], ["Be", 0.4753, 0.8743, 0.7331], ["Be", 0.103, 0.2114, 0.6553], ["N", 0.8962, 0.4297, 0.8537], ["N", 0.1765, 0.6318, 0.7967], ["O", 0.1494, 0.3409, 0.6366], ["N", 0.7707, 0.548, 0.7408], ["O", 0.7341, 0.6804, 0.802], ["N", 0.3389, 0.2465, 0.8466], ["Hf", 0.2789, 0.8482, 0.7848], ["Be", 0.9445, 0.4087, 0.7157], ["O", 0.3178, 0.1584, 0.9576], ["N", 0.5341, 0.0282, 0.6447], ["N", 0.6893, 0.1998, 0.8261], ["N", 0.736, 0.5172, 0.6802], ["O", 0.6582, 0.275, 0.7683], ["Hf", 0.6657, 0.1083, 0.7867], ["Be", 0.752, 0.3676, 0.8302], ["O", 0.4996, 0.038, 0.7392], ["O", 0.2093, 0.2242, 0.9124], ["O", 0.5173, 0.0097, 0.9601], ["O", 0.555, 0.6211, 0.6942], ["Be", 0.1766, 0.1925, 0.7079], ["Be", 0.5258, 0.0612, 0.8315], ["Be", 0.9111, 0.807, 0.8739], ["O", 0.1553, 0.6888, 0.9131], ["O", 0.7953, 0.1138, 0.7449], ["Be", 0.1252, 0.3016, 0.9046], ["O", 0.323, 0.778, 0.7483], ["N", 0.0024, 0.9747, 0.9572], ["O", 0.1701, 0.216, 0.7397], ["Be", 0.4611, 0.9851, 0.6746], ["O", 0.46, 0.2677, 0.7374], ["O", 0.4545, 0.6528, 0.8119], ["Be", 0.1543, 0.669, 0.9475], ["Hf", 0.5921, 0.7178, 0.7815], ["Hf", 0.3023, 0.9815, 0.7185], ["O", 0.7565, 0.611, 0.9123], ["Hf", 0.7718, 0.5056, 0.8763], ["Be", 0.5433, 0.1937, 0.7465], ["Hf", 0.5832, 0.4648, 0.717], ["O", 0.3609, 0.163, 0.6421], ["O", 0.6317, 0.1065, 0.9097], ["O", 0.4773, 0.9982, 0.8619], ["N", 0.2183, 0.4081, 0.7803], ["Be", 0.7552, 0.1372, 0.7138], ["Hf", 0.8282, 0.383, 0.6652], ["N", 0.8588, 0.8016, 0.6914], ["N", 0.0005, 0.5404, 0.6934], ["Be", 0.2427, 0.2406, 0.9455], ["N", 0.5119, 0.5393, 0.7516], ["O", 0.4456, 0.8017, 0.9049], ["O", 0.6849, 0.9259, 0.7859], ["N", 0.3135, 0.5578, 0.7131]]}, "structure_after_r2scan": {"lattice_angstrom": [[9.567, 5.524, 0.0], [-9.567, 5.524, 0.0], [0.0, 0.0, 46.492]], "sites_fractional": [["Ga", 0.9976, 0.5024, 0.5992], ["Ga", 0.1684, 0.8338, 0.6056], ["Ga", 0.0027, 0.0075, 0.6034], ["Ga", 0.1667, 0.3338, 0.5973], ["Ga", 0.3297, 0.6612, 0.6073], ["Ga", 0.3349, 0.1657, 0.6031], ["Ga", 0.5022, 0.5036, 0.603], ["Ga", 0.6677, 0.8379, 0.6079], ["Ga", 0.5004, 0.9975, 0.6052], ["Ga", 0.6598, 0.331, 0.6016], ["Ga", 0.839, 0.6791, 0.6023], ["Ga", 0.8326, 0.1755, 0.6048], ["N", 0.1688, 0.6684, 0.5898], ["N", 0.3342, 0.9981, 0.5899], ["N", 0.1702, 0.1674, 0.5886], ["N", 0.3361, 0.5034, 0.5891], ["N", 0.4974, 0.8276, 0.592], ["N", 0.4977, 0.3352, 0.5887], ["N", 0.6688, 0.6744, 0.5904], ["N", 0.8335, 0.0054, 0.5917], ["N", 0.6658, 0.1684, 0.5889], ["N", 0.8289, 0.5036, 0.5902], ["N", 0.0073, 0.8432, 0.5892], ["N", 0.9966, 0.3339, 0.5873], ["Ga", 0.1691, 0.6687, 0.548], ["Ga", 0.3337, 0.9991, 0.5484], ["Ga", 0.1674, 0.1654, 0.5469], ["Ga", 0.3353, 0.5027, 0.5474], ["Ga", 0.4995, 0.8321, 0.5493], ["Ga", 0.4992, 0.3335, 0.5473], ["Ga", 0.6669, 0.6688, 0.5484], ["Ga", 0.8326, 0.0003, 0.5489], ["Ga", 0.6663, 0.1661, 0.5477], ["Ga", 0.8318, 0.5005, 0.5474], ["Ga", 0.0024, 0.8354, 0.5477], ["Ga", 0.9979, 0.3322, 0.5463], ["N", 0.0, 0.5, 0.5339], ["N", 0.1667, 0.8333, 0.5339], ["N", 0.0, 0.0, 0.5339], ["N", 0.1667, 0.3333, 0.5339], ["N", 0.3333, 0.6667, 0.5339], ["N", 0.3333, 0.1667, 0.5339], ["N", 0.5, 0.5, 0.5339], ["N", 0.6667, 0.8333, 0.5339], ["N", 0.5, 0.0, 0.5339], ["N", 0.6667, 0.3333, 0.5339], ["N", 0.8333, 0.6667, 0.5339], ["N", 0.8333, 0.1667, 0.5339], ["Ga", 0.0, 0.5, 0.4918], ["Ga", 0.1667, 0.8333, 0.4918], ["Ga", 0.0, 0.0, 0.4918], ["Ga", 0.1667, 0.3333, 0.4918], ["Ga", 0.3333, 0.6667, 0.4918], ["Ga", 0.3333, 0.1667, 0.4918], ["Ga", 0.5, 0.5, 0.4918], ["Ga", 0.6667, 0.8333, 0.4918], ["Ga", 0.5, 0.0, 0.4918], ["Ga", 0.6667, 0.3333, 0.4918], ["Ga", 0.8333, 0.6667, 0.4918], ["Ga", 0.8333, 0.1667, 0.4918], ["N", 0.1667, 0.6667, 0.478], ["N", 0.3333, 1.0, 0.478], ["N", 0.1667, 0.1667, 0.478], ["N", 0.3333, 0.5, 0.478], ["N", 0.5, 0.8333, 0.478], ["N", 0.5, 0.3333, 0.478], ["N", 0.6667, 0.6667, 0.478], ["N", 0.8333, 1.0, 0.478], ["N", 0.6667, 0.1667, 0.478], ["N", 0.8333, 0.5, 0.478], ["N", 0.0, 0.8333, 0.478], ["N", 1.0, 0.3333, 0.478], ["Ga", 0.1667, 0.6667, 0.4359], ["Ga", 0.3333, 1.0, 0.4359], ["Ga", 0.1667, 0.1667, 0.4359], ["Ga", 0.3333, 0.5, 0.4359], ["Ga", 0.5, 0.8333, 0.4359], ["Ga", 0.5, 0.3333, 0.4359], ["Ga", 0.6667, 0.6667, 0.4359], ["Ga", 0.8333, 1.0, 0.4359], ["Ga", 0.6667, 0.1667, 0.4359], ["Ga", 0.8333, 0.5, 0.4359], ["Ga", 0.0, 0.8333, 0.4359], ["Ga", 1.0, 0.3333, 0.4359], ["N", 0.0, 0.5, 0.4221], ["N", 0.1667, 0.8333, 0.4221], ["N", 0.0, 0.0, 0.4221], ["N", 0.1667, 0.3333, 0.4221], ["N", 0.3333, 0.6667, 0.4221], ["N", 0.3333, 0.1667, 0.4221], ["N", 0.5, 0.5, 0.4221], ["N", 0.6667, 0.8333, 0.4221], ["N", 0.5, 0.0, 0.4221], ["N", 0.6667, 0.3333, 0.4221], ["N", 0.8333, 0.6667, 0.4221], ["N", 0.8333, 0.1667, 0.4221], ["Ga", 0.0, 0.5, 0.38], ["Ga", 0.1667, 0.8333, 0.38], ["Ga", 0.0, 0.0, 0.38], ["Ga", 0.1667, 0.3333, 0.38], ["Ga", 0.3333, 0.6667, 0.38], ["Ga", 0.3333, 0.1667, 0.38], ["Ga", 0.5, 0.5, 0.38], ["Ga", 0.6667, 0.8333, 0.38], ["Ga", 0.5, 0.0, 0.38], ["Ga", 0.6667, 0.3333, 0.38], ["Ga", 0.8333, 0.6667, 0.38], ["Ga", 0.8333, 0.1667, 0.38], ["N", 0.1667, 0.6667, 0.3663], ["N", 0.3333, 1.0, 0.3663], ["N", 0.1667, 0.1667, 0.3663], ["N", 0.3333, 0.5, 0.3663], ["N", 0.5, 0.8333, 0.3663], ["N", 0.5, 0.3333, 0.3663], ["N", 0.6667, 0.6667, 0.3663], ["N", 0.8333, 1.0, 0.3663], ["N", 0.6667, 0.1667, 0.3663], ["N", 0.8333, 0.5, 0.3663], ["N", 0.0, 0.8333, 0.3663], ["N", 1.0, 0.3333, 0.3663], ["H", 0.3333, 1.0, 0.3443], ["H", 0.1667, 0.1667, 0.3443], ["H", 0.3333, 0.5, 0.3443], ["H", 0.5, 0.8333, 0.3443], ["H", 0.6667, 0.6667, 0.3443], ["H", 0.6667, 0.1667, 0.3443], ["H", 0.8333, 0.5, 0.3443], ["H", 0.0, 0.8333, 0.3443], ["H", 1.0, 0.3333, 0.3443], ["Ga", 0.0008, 0.5041, 0.9998], ["Ga", 0.1652, 0.8291, 0.0005], ["Ga", 0.9992, 0.9929, 0.9961], ["Ga", 0.1735, 0.3315, 0.9996], ["Ga", 0.3275, 0.6619, 0.9984], ["Ga", 0.3297, 0.1615, 0.9984], ["Ga", 0.5021, 0.4999, 0.0066], ["Ga", 0.6615, 0.8248, 0.9977], ["Ga", 0.4999, 0.9948, 0.9993], ["Ga", 0.666, 0.3296, 0.9986], ["Ga", 0.836, 0.6669, 0.0034], ["Ga", 0.8334, 0.1632, 0.0065], ["N", 0.1666, 0.6648, 0.0149], ["N", 0.335, 0.9994, 0.0129], ["N", 0.1645, 0.1621, 0.013], ["N", 0.3345, 0.5004, 0.0143], ["N", 0.4954, 0.8272, 0.013], ["N", 0.4967, 0.3285, 0.0133], ["N", 0.6672, 0.6653, 0.0156], ["N", 0.8325, 0.9949, 0.0129], ["N", 0.6658, 0.1632, 0.0142], ["N", 0.8311, 0.4945, 0.0147], ["N", 0.003, 0.8337, 0.015], ["N", 0.004, 0.3338, 0.0119], ["Ga", 0.167, 0.6672, 0.056], ["Ga", 0.3334, 0.9998, 0.0552], ["Ga", 0.1659, 0.165, 0.0549], ["Ga", 0.3325, 0.501, 0.0564], ["Ga", 0.4991, 0.8322, 0.0549], ["Ga", 0.4992, 0.331, 0.056], ["Ga", 0.6678, 0.668, 0.057], ["Ga", 0.8337, 0.9971, 0.0555], ["Ga", 0.6649, 0.1661, 0.0563], ["Ga", 0.8331, 0.4991, 0.056], ["Ga", 0.0015, 0.8345, 0.056], ["Ga", 0.0021, 0.3354, 0.0558], ["N", 0.0, 0.5, 0.0696], ["N", 0.1667, 0.8333, 0.0696], ["N", 0.0, 0.0, 0.0696], ["N", 0.1667, 0.3333, 0.0696], ["N", 0.3333, 0.6667, 0.0696], ["N", 0.3333, 0.1667, 0.0696], ["N", 0.5, 0.5, 0.0696], ["N", 0.6667, 0.8333, 0.0696], ["N", 0.5, 0.0, 0.0696], ["N", 0.6667, 0.3333, 0.0696], ["N", 0.8333, 0.6667, 0.0696], ["N", 0.8333, 0.1667, 0.0696], ["Ga", 0.0, 0.5, 0.1117], ["Ga", 0.1667, 0.8333, 0.1117], ["Ga", 0.0, 0.0, 0.1117], ["Ga", 0.1667, 0.3333, 0.1117], ["Ga", 0.3333, 0.6667, 0.1117], ["Ga", 0.3333, 0.1667, 0.1117], ["Ga", 0.5, 0.5, 0.1117], ["Ga", 0.6667, 0.8333, 0.1117], ["Ga", 0.5, 0.0, 0.1117], ["Ga", 0.6667, 0.3333, 0.1117], ["Ga", 0.8333, 0.6667, 0.1117], ["Ga", 0.8333, 0.1667, 0.1117], ["N", 0.1667, 0.6667, 0.1255], ["N", 0.3333, 1.0, 0.1255], ["N", 0.1667, 0.1667, 0.1255], ["N", 0.3333, 0.5, 0.1255], ["N", 0.5, 0.8333, 0.1255], ["N", 0.5, 0.3333, 0.1255], ["N", 0.6667, 0.6667, 0.1255], ["N", 0.8333, 1.0, 0.1255], ["N", 0.6667, 0.1667, 0.1255], ["N", 0.8333, 0.5, 0.1255], ["N", 0.0, 0.8333, 0.1255], ["N", 1.0, 0.3333, 0.1255], ["Ga", 0.1667, 0.6667, 0.1676], ["Ga", 0.3333, 1.0, 0.1676], ["Ga", 0.1667, 0.1667, 0.1676], ["Ga", 0.3333, 0.5, 0.1676], ["Ga", 0.5, 0.8333, 0.1676], ["Ga", 0.5, 0.3333, 0.1676], ["Ga", 0.6667, 0.6667, 0.1676], ["Ga", 0.8333, 1.0, 0.1676], ["Ga", 0.6667, 0.1667, 0.1676], ["Ga", 0.8333, 0.5, 0.1676], ["Ga", 0.0, 0.8333, 0.1676], ["Ga", 1.0, 0.3333, 0.1676], ["N", 0.0, 0.5, 0.1814], ["N", 0.1667, 0.8333, 0.1814], ["N", 0.0, 0.0, 0.1814], ["N", 0.1667, 0.3333, 0.1814], ["N", 0.3333, 0.6667, 0.1814], ["N", 0.3333, 0.1667, 0.1814], ["N", 0.5, 0.5, 0.1814], ["N", 0.6667, 0.8333, 0.1814], ["N", 0.5, 0.0, 0.1814], ["N", 0.6667, 0.3333, 0.1814], ["N", 0.8333, 0.6667, 0.1814], ["N", 0.8333, 0.1667, 0.1814], ["Ga", 0.0, 0.5, 0.2234], ["Ga", 0.1667, 0.8333, 0.2234], ["Ga", 0.0, 0.0, 0.2234], ["Ga", 0.1667, 0.3333, 0.2234], ["Ga", 0.3333, 0.6667, 0.2234], ["Ga", 0.3333, 0.1667, 0.2234], ["Ga", 0.5, 0.5, 0.2234], ["Ga", 0.6667, 0.8333, 0.2234], ["Ga", 0.5, 0.0, 0.2234], ["Ga", 0.6667, 0.3333, 0.2234], ["Ga", 0.8333, 0.6667, 0.2234], ["Ga", 0.8333, 0.1667, 0.2234], ["N", 0.1667, 0.6667, 0.2372], ["N", 0.3333, 1.0, 0.2372], ["N", 0.1667, 0.1667, 0.2372], ["N", 0.3333, 0.5, 0.2372], ["N", 0.5, 0.8333, 0.2372], ["N", 0.5, 0.3333, 0.2372], ["N", 0.6667, 0.6667, 0.2372], ["N", 0.8333, 1.0, 0.2372], ["N", 0.6667, 0.1667, 0.2372], ["N", 0.8333, 0.5, 0.2372], ["N", 0.0, 0.8333, 0.2372], ["N", 1.0, 0.3333, 0.2372], ["H", 0.3333, 1.0, 0.2592], ["H", 0.1667, 0.1667, 0.2592], ["H", 0.3333, 0.5, 0.2592], ["H", 0.5, 0.8333, 0.2592], ["H", 0.6667, 0.6667, 0.2592], ["H", 0.6667, 0.1667, 0.2592], ["H", 0.8333, 0.5, 0.2592], ["H", 0.0, 0.8333, 0.2592], ["H", 1.0, 0.3333, 0.2592], ["O", 0.3654, 0.8529, 0.6933], ["Hf", 0.1442, 0.9382, 0.9332], ["O", 0.6971, 0.0216, 0.6904], ["Be", 0.7585, 0.9132, 0.8738], ["Be", 0.4861, 0.6371, 0.7259], ["O", 0.227, 0.3509, 0.9611], ["O", 0.8853, 0.4566, 0.9072], ["O", 0.1782, 0.6695, 0.8584], ["N", 0.3205, 0.0123, 0.9061], ["N", 0.9001, 0.6727, 0.853], ["Hf", 0.5958, 0.9044, 0.9307], ["Be", 0.3571, 0.1803, 0.6759], ["O", 0.8674, 0.7366, 0.6399], ["O", 0.6325, 0.3198, 0.6429], ["Hf", 0.3454, 0.323, 0.7665], ["Be", 0.5749, 0.422, 0.659], ["Hf", 0.6933, 0.4658, 0.7807], ["N", 0.4615, 0.9794, 0.8009], ["Hf", 0.0086, 0.222, 0.762], ["N", 0.7753, 0.9414, 0.91], ["O", 0.8307, 0.6678, 0.9647], ["O", 0.9985, 0.4795, 0.6392], ["O", 0.1949, 0.4514, 0.9126], ["Hf", 0.3131, 0.8298, 0.8858], ["Hf", 0.0616, 0.9625, 0.7871], ["Hf", 0.0175, 0.617, 0.8257], ["Be", 0.7989, 0.7207, 0.8344], ["N", 0.0173, 0.3884, 0.743], ["O", 0.053, 0.016, 0.8271], ["O", 0.5121, 0.5043, 0.6422], ["Hf", 0.1873, 0.6957, 0.6742], ["Hf", 0.2534, 0.5145, 0.8168], ["Hf", 0.9019, 0.6403, 0.7097], ["O", 0.7973, 0.2807, 0.7036], ["Hf", 0.0464, 0.8985, 0.6671], ["Be", 0.7816, 0.6673, 0.6661], ["O", 0.2135, 0.952, 0.7576], ["Hf", 0.5261, 0.1609, 0.9323], ["O", 0.2279, 0.1551, 0.7919], ["O", 0.1696, 0.2776, 0.6841], ["O", 0.678, 0.8758, 0.6477], ["Be", 0.8463, 0.1006, 0.895], ["Hf", 0.0642, 0.4899, 0.8858], ["O", 0.4503, 0.1112, 0.686], ["Hf", 0.6875, 0.832, 0.6918], ["O", 0.1201, 0.3997, 0.8487], ["O", 0.8446, 0.4767, 0.8039], ["Hf", 0.3462, 0.4814, 0.676], ["N", 0.1513, 0.815, 0.6462], ["O", 0.2694, 0.6186, 0.9605], ["O", 0.1739, 0.8145, 0.961], ["O", 0.9224, 0.9805, 0.7623], ["O", 0.9772, 0.2475, 0.8945], ["O", 0.6371, 0.3966, 0.8436], ["O", 0.9103, 0.2003, 0.7996], ["Be", 0.4861, 0.3232, 0.8298], ["O", 0.7877, 0.8088, 0.8594], ["Hf", 0.3478, 0.1954, 0.8866], ["N", 0.2805, 0.6033, 0.6487], ["Be", 0.6858, 0.0383, 0.6554], ["Be", 0.2056, 0.1382, 0.8258], ["O", 0.5387, 0.3019, 0.902], ["Hf", 0.8213, 0.8126, 0.9345], ["N", 0.7663, 0.0548, 0.864], ["Be", 0.7638, 0.9536, 0.7554], ["O", 0.0854, 0.8023, 0.8033], ["O", 0.8159, 0.1942, 0.6446], ["N", 0.5966, 0.8135, 0.7346], ["Be", 0.1291, 0.4635, 0.6426], ["O", 0.9931, 0.8558, 0.9036], ["Be", 0.2405, 0.4845, 0.9439], ["N", 0.6518, 0.7991, 0.9589], ["O", 0.0413, 0.0537, 0.644], ["N", 0.6611, 0.3241, 0.9588], ["O", 0.0006, 0.5366, 0.961], ["O", 0.4949, 0.3647, 0.7977], ["Hf", 0.2073, 0.5441, 0.7507], ["O", 0.1103, 0.8107, 0.7035], ["Be", 0.6261, 0.0537, 0.8748], ["O", 0.2089, 0.0743, 0.6941], ["O", 0.4438, 0.3464, 0.6837], ["Hf", 0.8172, 0.505, 0.9422], ["Be", 0.5025, 0.1553, 0.6502], ["Hf", 0.8901, 0.2298, 0.8416], ["Be", 0.4814, 0.8727, 0.736], ["Be", 0.1028, 0.2074, 0.6554], ["N", 0.8942, 0.421, 0.854], ["N", 0.1819, 0.6256, 0.7967], ["O", 0.1415, 0.3343, 0.6365], ["N", 0.7707, 0.5394, 0.741], ["O", 0.7378, 0.6716, 0.8025], ["N", 0.3398, 0.223, 0.8458], ["Hf", 0.2783, 0.841, 0.7846], ["Be", 0.9398, 0.4015, 0.7165], ["O", 0.3169, 0.153, 0.9576], ["N", 0.5332, 0.0262, 0.6442], ["N", 0.6879, 0.1881, 0.8269], ["N", 0.7355, 0.5136, 0.6803], ["O", 0.6597, 0.2658, 0.7682], ["Hf", 0.6688, 0.1014, 0.7871], ["Be", 0.7524, 0.3572, 0.8304], ["O", 0.5027, 0.0326, 0.7381], ["O", 0.2079, 0.2158, 0.9126], ["O", 0.5203, 0.0046, 0.9599], ["O", 0.5554, 0.6178, 0.6945], ["Be", 0.1784, 0.1877, 0.7078], ["Be", 0.5236, 0.0507, 0.8313], ["Be", 0.9121, 0.7967, 0.874], ["O", 0.155, 0.6829, 0.9133], ["O", 0.7955, 0.1064, 0.7449], ["Be", 0.1234, 0.2933, 0.9054], ["O", 0.3216, 0.7762, 0.7473], ["N", 0.0028, 0.9692, 0.9567], ["O", 0.171, 0.2106, 0.7393], ["Be", 0.4604, 0.9807, 0.6743], ["O", 0.4623, 0.2629, 0.7376], ["O", 0.4572, 0.6412, 0.813], ["Be", 0.1546, 0.6643, 0.9473], ["Hf", 0.5957, 0.7095, 0.7829], ["Hf", 0.3009, 0.9726, 0.7183], ["O", 0.7576, 0.6059, 0.9121], ["Hf", 0.771, 0.4964, 0.8758], ["Be", 0.5434, 0.1862, 0.7467], ["Hf", 0.5834, 0.4606, 0.7175], ["O", 0.3605, 0.1604, 0.642], ["O", 0.6317, 0.0948, 0.9087], ["O", 0.4764, 0.9811, 0.8612], ["N", 0.2186, 0.4039, 0.7798], ["Be", 0.7488, 0.1304, 0.7145], ["Hf", 0.8263, 0.3782, 0.6661], ["N", 0.8557, 0.7979, 0.6914], ["N", 0.9976, 0.5329, 0.6937], ["Be", 0.2436, 0.2353, 0.9454], ["N", 0.516, 0.5354, 0.7523], ["O", 0.4435, 0.7878, 0.9048], ["O", 0.6831, 0.9173, 0.7859], ["N", 0.3163, 0.5515, 0.714]]}, "definitions": "The barrier for holes is the channel's valence edge less the insulator's, and that for electrons is the insulator's conduction edge less the channel's. By our own rule, the glass's valence edge passes over one filled level for every 20 anions, which in oxides usually puts it 0.2 to 0.7 eV under the highest, and with nitrogen can put it further. Its conduction edge passes over up to as many empty levels that are spread over fewer than ten atoms.", "run_times": ["r²SCAN and HSE06 on the channel's crystal (4 atoms): 11 s on 16 vCPUs (Intel Xeon).", "melt, quench and vibrations of the glass with PET-MAD, 6 runs (120 atoms): 2,384 to 2,789 s each on 4 vCPUs (AMD EPYC).", "r²SCAN relaxation of the glass in the DFT code, 6 runs (120 atoms): 161 to 2,088 s each on 16 vCPUs (AMD EPYC, Intel Xeon).", "levels of the glass in the DFT code, once with HSE06 and twice with dielectric-dependent PBE0, 6 runs (120 atoms): 482 to 999 s each on 16 vCPUs (AMD EPYC, Intel Xeon).", "melt and quench of the insulator on the channel with PET-MAD, 10 runs (305 atoms): 638 to 2,749 s each on 16 vCPUs (AMD EPYC, Intel Xeon).", "r²SCAN relaxation of the stack in the DFT code, 10 runs (395 atoms): 361 to 945 s each on 16 vCPUs (AMD EPYC, Intel Xeon)."]}